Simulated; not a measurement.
{"formula": "ZrI2", "space_group": "P2_1/m", "property": "Seebeck coefficient against doping and temperature", "of": {"carriers": "electrons"}, "method": {"name": "Boltzmann equation at a constant relaxation time, on r²SCAN's bands with spin–orbit coupling and without rVV10", "program": "The DFT code and BoltzTraP2 26.3.1", "known_error": "In our tests on 18 doped crystals with gaps under 1 eV in r²SCAN, it missed 76 measured coefficients by 24 μV/K in the median, and nine in ten by under 100. Our checks add no k-points between the lines that a note describes, so a value can occasionally be off by several times what they show, above all where many bands cross near an edge, as in a supercell."}, "notes": ["Each mass is that of one parabolic band with as many electrons and the same conductivity or Seebeck coefficient. Those are of the electrons alone, and count the undoped crystal's own among them.", "While one sign of carrier conducts, the coefficient depends on how the relaxation time changes with energy, and not on its length. The second set of values has scattering in proportion to the density of states, which in doped crystals missed measurements by more, nearly always falling short, and sometimes had the wrong sign.", "The highest power factor is sought among the dopings of 10¹⁷ to 10²¹ per cm³ that give the coefficient the carriers' own sign, and leave the Fermi level within 0.5 eV of the gap.", "Doping only moves the Fermi level in the static crystal's bands, which is crude at 10²¹ per cm³. Phonon drag and polarons are left out, and whether the crystal can be so doped or so heated isn't calculated."], "caution": "Some of these results are doubtful; see the notes after them.", "values": {"net_doping_per_cm3": [1e+18, 1e+19, 1e+20, 1e+21], "seebeck_coefficient_microvolt_per_K": {"300 K": [-499, -430, -240, -84], "600 K": [-46, -144, -296, -129], "900 K": [-48, -64, -182, -150]}, "seebeck_coefficient_with_scattering_by_density_of_states_microvolt_per_K": {"300 K": [-273, -375, -187, -55], "600 K": [127, 54, -236, -129], "900 K": [34, 22, -100, -178]}, "seebeck_coefficient_by_axis_microvolt_per_K": {"best conducting": {"300 K": [-582, -435, -244, -88], "600 K": [-267, -323, -315, -134], "900 K": [-194, -206, -264, -156]}, "second": {"300 K": [-368, -410, -220, -52], "600 K": [165, 82, -232, -89], "900 K": [134, 124, 2, -97]}, "third": {"300 K": [679, -128, -261, -128], "600 K": [372, 393, 362, -138], "900 K": [287, 291, 327, 46]}}, "conductivity_over_relaxation_time_1e18_per_ohm_m_s": {"300 K": [0.032, 0.26, 2.6, 22], "600 K": [0.69, 0.72, 2.3, 20], "900 K": [2.7, 2.7, 3.4, 18]}, "conductivity_over_relaxation_time_by_axis_1e18_per_ohm_m_s": {"best conducting": {"300 K": [0.072, 0.64, 6.3, 57], "600 K": [1.2, 1.4, 5.8, 52], "900 K": [5.0, 5.2, 7.8, 49]}, "second": {"300 K": [0.019, 0.15, 1.4, 9.1], "600 K": [0.57, 0.52, 1.1, 7.1], "900 K": [2.0, 2.0, 1.8, 5.8]}, "third": {"300 K": [0.003, 0.0014, 0.0098, 0.13], "600 K": [0.33, 0.25, 0.06, 0.13], "900 K": [1.1, 1.0, 0.6, 0.18]}}, "undoped_seebeck_coefficient_microvolt_per_K": {"300 K": -1, "600 K": -35, "900 K": -47}, "undoped_seebeck_coefficient_with_scattering_by_density_of_states_microvolt_per_K": {"300 K": 300, "600 K": 134, "900 K": 35}, "undoped_seebeck_coefficient_by_axis_microvolt_per_K": {"best conducting": {"300 K": -356, "600 K": -259, "900 K": -193}, "second": {"300 K": 246, "600 K": 173, "900 K": 135}, "third": {"300 K": 619, "600 K": 369, "900 K": 286}}, "undoped_conductivity_over_relaxation_time_1e18_per_ohm_m_s": {"300 K": 0.018, "600 K": 0.69, "900 K": 2.7}, "undoped_conductivity_over_relaxation_time_by_axis_1e18_per_ohm_m_s": {"best conducting": {"300 K": 0.029, "600 K": 1.1, "900 K": 5.0}, "second": {"300 K": 0.016, "600 K": 0.58, "900 K": 2.0}, "third": {"300 K": 0.0098, "600 K": 0.34, "900 K": 1.1}}, "undoped_carriers_of_each_sign_per_cm3": {"300 K": 3.2e+17, "600 K": 1.5e+19, "900 K": 7.2e+19}, "fermi_level_above_the_conduction_band_bottom_eV": {"300 K": [-0.13, -0.07, 0.0, 0.11], "600 K": [-0.17, -0.15, -0.07, 0.09], "900 K": [-0.18, -0.17, -0.13, 0.06]}, "conductivity_mass_in_electron_masses": {"300 K": [1.1, 1.1, 1.1, 1.3], "600 K": [1.3, 1.3, 1.3, 1.4], "900 K": [1.4, 1.4, 1.4, 1.6]}, "seebeck_mass_in_electron_masses": {"300 K": [2.9, 2.9, 2.9, 2.9], "600 K": [2.7, 2.7, 2.7, 2.5], "900 K": [2.3, 2.3, 2.3, 2.1]}, "highest_power_factor_over_relaxation_time_1e10_W_per_m_K2_s": {"300 K": 19, "600 K": 36, "900 K": 42}, "doping_at_that_power_factor_per_cm3": {"300 K": 4e+20, "600 K": 6e+20, "900 K": 8e+20}, "seebeck_coefficient_at_that_power_factor_microvolt_per_K": {"300 K": -141, "600 K": -171, "900 K": -167}, "gap_of_these_bands_eV": 0.28}, "structure": {"cell": {"a": 6.863, "b": 3.75, "c": 15.07, "beta": 95.69}, "sites": [["Zr", "2e", 0.1866, 0.25, 0.497], ["Zr", "2e", 0.6877, 0.25, 0.0034], ["I", "2e", 0.1032, 0.25, 0.1092], ["I", "2e", 0.3877, 0.25, 0.8533], ["I", "2e", 0.5547, 0.25, 0.3908], ["I", "2e", 0.9494, 0.25, 0.6466]], "relaxed_in": "r²SCAN+rVV10", "starting_structure": "a measured one from the Crystallography Open Database"}, "ground_state": {"method": "r²SCAN+rVV10", "program": "dft", "energy_above_hull_meV_per_atom": 0, "magnetic_order": "none"}, "notes_on_the_results": {"notes": ["The undoped crystal's own electrons and holes change the coefficient by 10 μV/K or more up to 10¹⁸ per cm³ at 300 K, up to 10²⁰ at 600 K and up to 10²⁰ at 900 K, and the second set's often at heavier doping and lower temperature too. Those values hang on the gap, and on giving electrons and holes the same relaxation time. r²SCAN usually makes a gap too narrow.", "The bands have a gap of 0.28 eV, against a gap of 0.28 eV without spin–orbit coupling.", "The sums count the calculated bands' states within 1.2 eV of the band edges, with BoltzTraP2's limit on the Fermi function's argument (fd._FD_XMAX) set to 60. For the second set, our script finds the mean squared velocity at each energy in bins of 0.005 meV, on up to eight randomly shifted k-meshes.", "BoltzTraP2 interpolated the bands from 954 k-points that symmetry leaves distinct, and misses further points near the edges by about 1 meV. The crystal's lattice planes lie up to 15.0 Å apart, so each k-point near a band edge was put on a line of 16 across the zone, at right angles to those planes. As a check, the sums were repeated with lines of half as many, and with a Fourier series that is smoother from one line to the next, and on a coarser mesh of the interpolated bands, each time with other random shifts. That changes the given tables of Seebeck coefficients and conductivities by 2% or less, with a coefficient's size taken as at least 86 μV/K and at most 500.", "The undoped values hang on the gap, and the coefficient above all on the assumption that electrons and holes have the same relaxation time. At 300, 600 and 900 K the two sets disagree even in its sign, so the bands alone don't settle it.", "The values without an axis are for grains of all orientations side by side. In so low a symmetry the axes are the conductivity's principal ones, which are found anew at each doping and temperature. It can conduct under 5% as well along the third as it does at best, so the coefficient there is of little use, and a few carriers of the other sign can set it.", "The remaining notes are on the crystal's structure and ground state.", "In r²SCAN+rVV10, a gap as narrow as this crystal's is often half the real one, or less."]}, "run_times": {"this_property": ["r²SCAN single point, 2 runs (12 atoms): 16 s (24 k-points) and 30 s (100 k-points) on 4 vCPUs (AMD EPYC).", "r²SCAN single point with band energies (12 atoms, 60 k-points, bands at 126 k-points): 21 s on 16 vCPUs (AMD EPYC).", "r²SCAN single point with band energies, 2 runs (12 atoms, 60 k-points): 29 s (bands at 24 k-points) and 29 s (bands at 15 k-points) on 4 vCPUs (AMD EPYC).", "r²SCAN+SOC single point with band energies, 3 runs (12 atoms, 48 k-points): from 27 s (bands at 33 k-points) to 3.4 min (bands at 164 k-points) on 16 vCPUs, summing to 6.4 min.", "r²SCAN+SOC single point with band energies, 4 runs (12 atoms, 48 k-points): from 1.8 min to 3.6 min (both of those: bands at 164 k-points) on 16 vCPUs (Intel Xeon), summing to 9.6 min.", "BoltzTraP2, band interpolation and Boltzmann transport, 4 runs (12 atoms, 8 bands): from 8 s (482 irreducible k-points) to 29 s (954 irreducible k-points) on 4 vCPUs (AMD EPYC), summing to 81 s.", "Together these used 4.6 vCPU-hours."]}}